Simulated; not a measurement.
{"formula": "Rb2PbTeS", "space_group": "P2_1/m", "property": "relaxed structure and formation energy", "method": {"name": "r²SCAN+rVV10", "program": "dft"}, "notes": ["A learned potential took the relaxation's first steps, and DFT finished it. No distortion of lower symmetry was looked for, except any that an order of spins or orbitals brings, so the crystal may be unstable against one.", "The values with spin–orbit coupling rest on a further run, with no atom moved. All the others leave it out. In our tests on four compounds of Pb, formation energies lay 0.12 eV per atom below measured enthalpies on average without the coupling, and 0.03 below with it.", "The hull is built from a list of measured and predicted phases of these elements, in the same method. Most of those were relaxed by a learned potential and then loosely by DFT, which in a few left the potential's cell as it was.", "Without spin–orbit coupling, which lowers free atoms of Tl, Pb, Bi and Po, the cohesive energy is too high.", "A label such as Rb1 counts that element's sites, in the structure's order.", "The formation energy is relative to bcc Rb, fcc Pb, trigonal Te and orthorhombic S₈.", "Our list of phases has no other structure of this formula, so none was compared.", "Without spin–orbit coupling, the gap in r²SCAN+rVV10 of a compound of Pb, Bi or Po can be far wider than the real one, as it is in PbTe and Bi₂Te₃.", "With spin–orbit coupling a gap in r²SCAN+rVV10 is usually too narrow, so it needn't be nearer the real one than the gap without."], "values": {"formation_energy_eV_per_atom": -0.99, "energy_above_hull_meV_per_atom": 17, "cohesive_energy_eV_per_atom": 3.06, "band_gap_eV": 1.41, "gap_is_direct": false, "least_direct_gap_eV": 1.64, "density_g_per_cm3": 4.31, "volume_Å3_per_atom": 41.44, "magnetic_order": "none", "formation_energy_with_spin_orbit_eV_per_atom": -0.967, "band_gap_with_spin_orbit_eV": 1.22, "least_direct_gap_with_spin_orbit_eV": 1.41, "dimensions_of_bonding": 3, "is_polar": false, "nearest_neighbours_Å": {"Pb–S": 2.55, "Pb–Te": 3.1, "Rb–S": 3.21}, "neighbours": {"Rb1": "3 S (1 at 3.21 and 2 at 3.37 Å), 1 Pb at 3.58 Å and 2 Te at 3.94 Å", "Rb2": "2 S at 3.28 Å (89° apart) and 3 Te (1 at 3.67 and 2 at 3.69 Å) [distorted RbS₂Te₃ square pyramid]", "Pb": "1 S at 2.55 Å and 2 Te at 3.10 Å [PbSTe₂ trigonal pyramid]", "Te": "2 Pb at 3.10 Å (95° apart) and 5 Rb (1 at 3.67, 2 at 3.69 and 2 at 3.94 Å)", "S": "1 Pb at 2.55 Å and 5 Rb (1 at 3.21, 2 at 3.28 and 2 at 3.37 Å)"}, "shortest_distances_of_other_pairs_Å": {"Pb–Pb": 3.5}, "lowest_mixture_of_other_formulas": [{"formula": "Rb6PbTe4", "space_group": "P6_3mc", "share_of_atoms": 0.55, "formation_energy_eV_per_atom": -1.098, "structure_is_by_analogy": true}, {"formula": "Rb2Pb2S3", "space_group": "C2/c", "share_of_atoms": 0.35, "formation_energy_eV_per_atom": -0.96, "structure_is_from": "OQMD"}, {"formula": "PbS", "space_group": "Fm-3m", "share_of_atoms": 0.1, "formation_energy_eV_per_atom": -0.671, "structure_is_from": "the Materials Project"}], "energy_above_that_mixture_meV_per_atom": 17}, "structure": {"cell": {"a": 9.295, "b": 4.585, "c": 10.02, "beta": 103.94}, "sites": [["Rb", "2e", 0.1351, 0.25, 0.3955], ["Rb", "2e", 0.2856, 0.25, 0.8902], ["Pb", "2e", 0.5129, 0.25, 0.3711], ["Te", "2e", 0.6518, 0.25, 0.8122], ["S", "2e", 0.781, 0.25, 0.3506]], "relaxed_in": "r²SCAN+rVV10", "before_relaxation": {"source": "a calculated one from the Alexandria database", "space_group": "P2_1/m", "cell": {"a": 9.508, "b": 4.665, "c": 10.197, "beta": 104.05}, "sites": [["Rb", "2e", 0.137, 0.25, 0.4011], ["Rb", "2e", 0.2885, 0.25, 0.8909], ["Pb", "2e", 0.5182, 0.25, 0.3697], ["Te", "2e", 0.6479, 0.25, 0.8084], ["S", "2e", 0.7832, 0.25, 0.3471]]}}, "notes_on_the_results": {"notes": ["Through its 2 Te and 1 S, Pb shares corners with 2 Pb (Pb–Te–Pb 95°). That count leaves out Rb.", "No moments survive from a start with parallel spins.", "The band gap is indirect, from a point near k = (0.46, 0.12, 0.05) to a point near k = (0.23, 0, −0.34). The least direct gap lies at Γ. Here k is in the reciprocal axes of the conventional cell."], "on_the_method": {"known_error": "On compounds with a large volume per atom in our tests, it missed measured formation enthalpies by 0.06 eV per atom and volumes by 1.7% on average. Its competing phases and elements may have used any of our builds. Put on one zero, their energies agreed within 0.13 meV per atom in nine of ten, but about one magnetic run in fifty ended in another state."}}, "run_times": {"relaxation_and_ground_state": ["The learned potential PET-MAD, first guess at the structure, which DFT may not use (10 atoms): 10 s on 4 vCPUs (AMD EPYC).", "r²SCAN+rVV10 single point, 2 runs (10 atoms): 6 s (18 k-points) and 11 s (24 k-points, spin-polarised) on 4 vCPUs (Intel Xeon).", "r²SCAN+rVV10 relaxation, 2 runs (10 atoms): 10 s (100 k-points, 2 steps) and 27 s (24 k-points, 9 steps) on 16 vCPUs.", "r²SCAN+rVV10 single point with band energies, 2 runs (10 atoms, 30 k-points): 9 s (bands at 44 k-points) and 10 s (bands at 70 k-points) on 16 vCPUs (Intel Xeon).", "r²SCAN+rVV10 single point with band energies (10 atoms, 30 k-points, bands at 15 k-points): 16 s on 4 vCPUs (Intel Xeon).", "r²SCAN+rVV10+SOC single point with band energies, 2 runs (10 atoms, 18 k-points): 12 s (bands at 14 k-points) and 16 s (with a search for the band edges over many further k-points) on 16 vCPUs (Intel Xeon).", "Together these used 25 vCPU-minutes."]}}